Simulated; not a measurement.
{"subject": "A step of wet etching: the Si–O bond of Si(NHSiH₃)₂(OH)–OSiH₃, attacked in water by water, with 3 further water molecules", "context": "The cluster is a free molecule that stands for one site of silicon oxynitride, with no lattice to hold it. The etchant is met in rinses and every aqueous bath. Clusters and etchants are crossed systematically, so this needn't be a workable etch, and one step's rate isn't a film's etch rate.", "cluster_smiles": "O[Si:1](N[SiH3])(N[SiH3])[O:2][SiH3]", "etchant_smiles": "[OH2:3]", "numbered_atoms": "1 is the centre, 2 leaves it, and 3 or an atom like it attacks. Protons on N, O, S and halogens are free to move, so the names are of the starting forms.", "total_charge": 0, "method": {"search": "A learned potential (OrbMol-v2), with a correction for the solvent that we fitted to DFT, searched at random for the complexes, intermediates and saddles, with protons passing directly or by way of the other molecules. It kept only paths on which the named etchant breaks the named bond, though a water may bind the centre too, and which leave the cluster's other bonds whole. So an attack by another of the molecules, on another bond or on a capping group may be faster. Most of that search ran on a quicker network that we taught to copy the potential, which then refined the lowest. All structures are closed shells, so no path by way of radicals, or of the solid's own electrons and holes, was searched.", "structures_and_vibrations": "B3LYP-D4 in PySCF, in a C-PCM continuum of water with SMD's radii (but at least 2 Å for metals), then converged the lowest candidates, followed each saddle downhill to both its ends by relaxations in short steps, and gave the vibrations, by differences of its forces. Its basis is def2-SVP on H to F, and def2-TZVP on heavier atoms without the main groups' f functions, with diffuse functions on N, chalcogens and halogens. Every structure, vibration and energy here is from DFT or beyond. ", "energies": "Final energies are single points by PySCF, in the def2-TZVPD basis with density fitting, in SMD's continuum of water at 25 °C, with SMD18's radii for Br and I and at least 2 Å for each metal. Elements past Kr have def2's scalar-relativistic core potentials, and there is no other relativity, no spin–orbit coupling and no counterpoise correction. The second continuum is C-PCM, with 1.2 times the van der Waals radii (1.32 Å for H, and at least 2.4 Å for metals) and no surface tensions. The values in a vacuum are on the same structures. There most ions with two or more negative charges don't bind their last electrons, which only the basis holds in. CCSD(T) is a composite estimate of its basis limit in a vacuum, with ωB97M-V's solvation energy added: Hartree–Fock in quadruple zeta, MP2's correlation extrapolated from triple and quadruple zeta (both by PySCF), and Psi4's DLPNO-CCSD(T) less its local MP2 in triple zeta, with its normal cut-offs, but for a tight one on pairs and looser ones on triples. The bases are jun-cc-pV(n+d)Z for H, B to F and Al to Cl, cc-pwCVnZ for the d block, and aug-cc-pwCVnZ less its highest diffuse shell for the heavier p block, with core potentials from Cu on. The d block's outer cores and the heavier p block's d shells are correlated, and other cores are frozen. On 14 small reactions of ours, the local approximation was 0.014 eV (0.6% of their mean size) from canonical CCSD(T) on average, and at most 0.04 eV (3%), and bound every complex a little too weakly.", "charges_and_bond_orders": "Charges, Wiberg's bond orders (both in intrinsic atomic orbitals) and frontier levels are ωB97M-V's in SMD. Atoms are numbered by their lines in that point's own structure, and angles are in degrees.", "free_energies": "A free energy adds to each method's energy the zero-point and thermal terms of a rigid rotor and harmonic oscillator, with Grimme's free-rotor entropy for soft modes, at 1 mol/L. Each state is the lowest arrangement that was found for it, with no symmetry number or entropy of conformers, so values are for one bond. Changes of conformer and of hydrogen bonds, the moves of protons away from an intermediate's centre or within the reactants' and products' complexes, and a metal's uptake of water are all taken to be fast.", "barriers_and_rates": "The barrier is the largest rise in free energy along the path, from the separate reactants, their complex, or any intermediate that is reached before that rise's top. B3LYP-D4, with estimated thermal terms, judges which minima off the path are so reached. But where such a minimum seemed deep enough to raise the barrier, and its way in lay within about 30 kJ/mol of that top, ωB97M-V at 25 °C settles it for all methods. Every method's barrier is along the path that is lowest by ωB97M-V, which needn't be its own lowest. Rates are Eyring's, with no tunnelling or recrossing. The continuum is that of pure water at 25 °C at every temperature, which is a rough stand-in for a hot or concentrated bath, and its own entropy is counted in the energy. Bringing molecules together costs a gas's entropy here, so a barrier from the separate reactants probably grows too fast with temperature, by roughly 15 kJ/mol in 100 K, and these rates give no reliable activation energy."}, "known_errors": "These calculations missed their check against measurements, in every method. On 31 measured rates of molecules in water, ωB97M-V's barriers are 13 kJ/mol (17%) off on average, which is over a hundredfold in rate. It orders 49 of 53 clearly different pairs of molecules' rates rightly, but its differences are about as far off as the measured ones are large. Against 19 etch rates of Si, Ge and their compounds, each taken as one site's barrier, it's 27 kJ/mol (30%) off, and orders only 16 of 21 clear pairs rightly, so it doesn't predict selectivities. Its 22 activation energies are 30 kJ/mol (51%) too low on average. No molecule tested an oxidation, fluoride's attack on Si, or any bond of Si or Ge but Si–O, and nothing tested HfO₂, ZrO₂, a low-k film or any III–V compound but AlN. For Si–O bonds, ωB97M-V's barriers are 13 kJ/mol (19%) too high on average for four methylsiloxanes with H₃O⁺ and OH⁻, but 30 (30%) too low against six etch rates of silica. In our own tests, three new searches in place of the one, with an earlier and less thorough way of following them up, moved 102 barriers by 4 kJ/mol (6%) on average, 13 of them by over 10, and by at most 26. Converging and vibrating the structures again in a triple-zeta basis on every atom moved 21 smaller cases' barriers by 1.2 kJ/mol (1.4%) on average, and by at most 4. The forces leave out the grid's response. Adding it, on a finer grid, moved 34 structures' free energies by 0.3 kJ/mol on average (0.4% of a typical barrier), and by at most 3.", "separate_reactants": {"about": "The zero of every level is the cluster alone at 1 mol/L, and the etchant together with its waters at 13.8 mol/L, which is pure water's 55.3 shared among such clusters, each in the continuum.", "cluster": {"centre": "Si2", "centre's_charge": 1.85, "centre's_neighbours": [{"atoms": "Si2–O7", "group": "O(Si), which leaves", "length_ang": 1.642, "bond_order": 0.69, "charge": -1.02, "hydrogen_bonds_accepted": 0}, {"atoms": "Si2–O1", "group": "OH", "length_ang": 1.646, "bond_order": 0.75, "charge": -0.9, "hydrogen_bonds_accepted": 0, "angle_from_the_leaving_atom": 109}, {"atoms": "Si2–N3", "group": "NH(Si)", "length_ang": 1.704, "bond_order": 0.78, "charge": -1.2, "hydrogen_bonds_accepted": 0, "angle_from_the_leaving_atom": 114}, {"atoms": "Si2–N5", "group": "NH(Si)", "length_ang": 1.708, "bond_order": 0.77, "charge": -1.2, "hydrogen_bonds_accepted": 0, "angle_from_the_leaving_atom": 104}], "highest_filled_eV": -9.837, "lowest_empty_eV": 0.784}, "etchant_with_its_waters": {"molecules": "4 H₂O", "highest_filled_eV": -11.552}}, "mechanism": "associative: the centre takes a new group, and the bond breaks afterwards", "lowest_path_found": [{"point": "the reactants' complex", "molecules": "Si₄H₁₂N₂O₂ + 4 H₂O", "free_energy_at_25_C_kJ_per_mol": {"ωB97M-V": 16.8, "PBE0-D3(BJ)": 12.0, "r²SCAN-D4": 12.0, "LC-ωPBE-D3(BJ)": 17.0, "ωB97M-V in C-PCM": 16.8}, "energy_without_thermal_terms_by_ωB97M-V_kJ_per_mol": -33.7, "centre": "Si2", "centre's_charge": 1.84, "centre's_neighbours": [{"atoms": "Si2–O7", "group": "O(Si), which leaves", "length_ang": 1.642, "bond_order": 0.69, "charge": -1.01, "hydrogen_bonds_accepted": 0}, {"atoms": "Si2–O1", "group": "OH", "length_ang": 1.644, "bond_order": 0.75, "charge": -0.9, "hydrogen_bonds_accepted": 1, "angle_from_the_leaving_atom": 105}, {"atoms": "Si2–N3", "group": "NH(Si)", "length_ang": 1.71, "bond_order": 0.77, "charge": -1.2, "hydrogen_bonds_accepted": 0, "angle_from_the_leaving_atom": 103}, {"atoms": "Si2–N5", "group": "NH(Si)", "length_ang": 1.705, "bond_order": 0.79, "charge": -1.21, "hydrogen_bonds_accepted": 0, "angle_from_the_leaving_atom": 114}]}, {"point": "saddle 1", "what": "Between the two ends of its descents, Si2–O12 forms, H26 moves from O9 to O11 and H32 moves from O12 to O9.", "unstable_mode_per_cm": "691i", "that_mode_mostly_changes": ["O11–H26", "O9–H26"], "free_energy_at_25_C_kJ_per_mol": {"ωB97M-V": 84.3, "PBE0-D3(BJ)": 75.8, "r²SCAN-D4": 65.8, "LC-ωPBE-D3(BJ)": 80.9, "ωB97M-V in C-PCM": 92.1}, "energy_without_thermal_terms_by_ωB97M-V_kJ_per_mol": 17.2, "note": "By ωB97M-V, with the thermal terms, it lies under a neighbouring minimum, and so is no barrier from that side.", "centre": "Si2", "centre's_charge": 1.77, "centre's_neighbours": [{"atoms": "Si2–O7", "group": "O(Si), which leaves", "length_ang": 1.768, "bond_order": 0.51, "charge": -1.02, "hydrogen_bonds_accepted": 0}, {"atoms": "Si2–O1", "group": "OH", "length_ang": 1.709, "bond_order": 0.65, "charge": -0.87, "hydrogen_bonds_accepted": 1, "angle_from_the_leaving_atom": 90}, {"atoms": "Si2–N3", "group": "NH(Si)", "length_ang": 1.741, "bond_order": 0.75, "charge": -1.17, "hydrogen_bonds_accepted": 0, "angle_from_the_leaving_atom": 90}, {"atoms": "Si2–N5", "group": "NH(Si)", "length_ang": 1.777, "bond_order": 0.67, "charge": -1.16, "hydrogen_bonds_accepted": 1, "angle_from_the_leaving_atom": 89}, {"atoms": "Si2–O12", "group": "OH", "length_ang": 1.829, "bond_order": 0.5, "charge": -0.87, "hydrogen_bonds_accepted": 1, "angle_from_the_leaving_atom": 177}], "other_changing_bonds": [{"atoms": "O9–H26", "length_ang": 1.195, "bond_order": 0.44}, {"atoms": "O9–H32", "length_ang": 1.052, "bond_order": 0.61}, {"atoms": "O11–H26", "length_ang": 1.23, "bond_order": 0.4}, {"atoms": "O12–H32", "length_ang": 1.472, "bond_order": 0.23}]}, {"point": "intermediate 1", "what": "an adduct", "molecules": "Si₄H₁₃N₂O₃⁻ + H₃O⁺ + 2 H₂O", "free_energy_at_25_C_kJ_per_mol": {"ωB97M-V": 87.1, "PBE0-D3(BJ)": 79.8, "r²SCAN-D4": 71.8, "LC-ωPBE-D3(BJ)": 85.0, "ωB97M-V in C-PCM": 94.7}, "energy_without_thermal_terms_by_ωB97M-V_kJ_per_mol": 12.0, "centre": "Si2", "centre's_charge": 1.78, "centre's_neighbours": [{"atoms": "Si2–O7", "group": "O(Si), which leaves", "length_ang": 1.774, "bond_order": 0.5, "charge": -1.02, "hydrogen_bonds_accepted": 0}, {"atoms": "Si2–O1", "group": "OH", "length_ang": 1.711, "bond_order": 0.65, "charge": -0.87, "hydrogen_bonds_accepted": 1, "angle_from_the_leaving_atom": 89}, {"atoms": "Si2–N3", "group": "NH(Si)", "length_ang": 1.741, "bond_order": 0.76, "charge": -1.17, "hydrogen_bonds_accepted": 0, "angle_from_the_leaving_atom": 90}, {"atoms": "Si2–N5", "group": "NH(Si)", "length_ang": 1.796, "bond_order": 0.64, "charge": -1.13, "hydrogen_bonds_accepted": 1, "angle_from_the_leaving_atom": 88}, {"atoms": "Si2–O12", "group": "OH", "length_ang": 1.799, "bond_order": 0.53, "charge": -0.9, "hydrogen_bonds_accepted": 1, "angle_from_the_leaving_atom": 177}]}, {"point": "saddle 2", "what": "Between the two ends of its descents, Si2–O7 breaks and H30 moves from O11 to O7.", "unstable_mode_per_cm": "433i", "that_mode_mostly_changes": ["O7–H30", "O11–H30"], "free_energy_at_25_C_kJ_per_mol": {"ωB97M-V": 83.7, "PBE0-D3(BJ)": 81.9, "r²SCAN-D4": 73.6, "LC-ωPBE-D3(BJ)": 81.8, "ωB97M-V in C-PCM": 95.1}, "energy_without_thermal_terms_by_ωB97M-V_kJ_per_mol": 25.5, "note": "By ωB97M-V, with the thermal terms, it lies under a neighbouring minimum, and so is no barrier from that side.", "centre": "Si2", "centre's_charge": 1.77, "centre's_neighbours": [{"atoms": "Si2–O7", "group": "O(Si), which leaves", "length_ang": 1.943, "bond_order": 0.37, "charge": -0.93, "hydrogen_bonds_accepted": 1}, {"atoms": "Si2–O1", "group": "OH", "length_ang": 1.69, "bond_order": 0.68, "charge": -0.9, "hydrogen_bonds_accepted": 0, "angle_from_the_leaving_atom": 84}, {"atoms": "Si2–N3", "group": "NH(Si)", "length_ang": 1.736, "bond_order": 0.74, "charge": -1.17, "hydrogen_bonds_accepted": 0, "angle_from_the_leaving_atom": 88}, {"atoms": "Si2–N5", "group": "NH(Si)", "length_ang": 1.767, "bond_order": 0.69, "charge": -1.17, "hydrogen_bonds_accepted": 1, "angle_from_the_leaving_atom": 86}, {"atoms": "Si2–O10", "group": "OH", "length_ang": 1.743, "bond_order": 0.6, "charge": -0.93, "hydrogen_bonds_accepted": 0, "angle_from_the_leaving_atom": 178}], "other_changing_bonds": [{"atoms": "O7–H30", "length_ang": 1.272, "bond_order": 0.36}, {"atoms": "O11–H30", "length_ang": 1.156, "bond_order": 0.48}]}, {"point": "the products' complex", "molecules": "Si₃H₁₀N₂O₂ + SiH₄O + 3 H₂O", "free_energy_at_25_C_kJ_per_mol": {"ωB97M-V": 29.0, "PBE0-D3(BJ)": 24.2, "r²SCAN-D4": 22.4, "LC-ωPBE-D3(BJ)": 30.7, "ωB97M-V in C-PCM": 30.5}, "energy_without_thermal_terms_by_ωB97M-V_kJ_per_mol": -24.1, "centre": "Si2", "centre's_charge": 1.83, "centre's_neighbours": [{"atoms": "Si2–O7", "group": "OH(Si), which leaves", "length_ang": 3.551, "bond_order": 0, "charge": -0.9, "hydrogen_bonds_accepted": 1}, {"atoms": "Si2–O1", "group": "OH", "length_ang": 1.656, "bond_order": 0.71, "charge": -0.9, "hydrogen_bonds_accepted": 1}, {"atoms": "Si2–N3", "group": "NH(Si)", "length_ang": 1.713, "bond_order": 0.76, "charge": -1.2, "hydrogen_bonds_accepted": 0}, {"atoms": "Si2–N5", "group": "NH(Si)", "length_ang": 1.712, "bond_order": 0.78, "charge": -1.2, "hydrogen_bonds_accepted": 0}, {"atoms": "Si2–O12", "group": "OH", "length_ang": 1.64, "bond_order": 0.77, "charge": -0.93, "hydrogen_bonds_accepted": 0}]}], "barrier": {"at_25_C_kJ_per_mol": {"ωB97M-V": 87.1, "PBE0-D3(BJ)": 81.9, "r²SCAN-D4": 73.6, "LC-ωPBE-D3(BJ)": 85.0, "ωB97M-V in C-PCM": 95.1}, "range_over_the_methods_kJ_per_mol": 21.5, "that_range_as_percent_of_ωB97M-V's_barrier": 25, "by_ωB97M-V_it_runs": "from the separate reactants to intermediate 1", "its_parts_by_ωB97M-V_kJ_per_mol": {"energy_in_a_vacuum": 15.6, "the_continuum": -3.6, "zero_point_energy": 17.6, "thermal_enthalpy": -8.7, "minus_T_times_entropy": 66.2}, "the_same_rise_by_the_structures'_B3LYP-D4_kJ_per_mol": 93.0}, "rates": [{"celsius": 25, "barrier_by_ωB97M-V_kJ_per_mol": 87.1, "log10_of_the_rate_per_second_in_pure_water": {"ωB97M-V": -2.5, "PBE0-D3(BJ)": -1.6, "r²SCAN-D4": -0.1, "LC-ωPBE-D3(BJ)": -2.1, "ωB97M-V in C-PCM": -3.9}}, {"celsius": 80, "barrier_by_ωB97M-V_kJ_per_mol": 98.9, "log10_of_the_rate_per_second_in_pure_water": {"ωB97M-V": -1.8, "PBE0-D3(BJ)": -0.8, "r²SCAN-D4": 0.4, "LC-ωPBE-D3(BJ)": -1.4, "ωB97M-V in C-PCM": -2.9}}, {"celsius": 160, "barrier_by_ωB97M-V_kJ_per_mol": 116.0, "log10_of_the_rate_per_second_in_pure_water": {"ωB97M-V": -1.0, "PBE0-D3(BJ)": -0.2, "r²SCAN-D4": 0.8, "LC-ωPBE-D3(BJ)": -0.8, "ωB97M-V in C-PCM": -1.9}}], "net_reaction": {"about": "That bond's reaction with the neutral reagent, between separate molecules in the continuum with no explicit water, each at 1 mol/L but for water, which is pure. Against eight measured equilibria, ωB97M-V's net reactions are 28 kJ/mol (109%) too favourable for the four in which HF replaces a borate's OH, and 6 (47%) off on average for the rest.", "smiles": "O + O[Si](N[SiH3])(N[SiH3])O[SiH3] >> O[SiH3] + O[Si](O)(N[SiH3])N[SiH3]", "free_energy_at_25_C_kJ_per_mol": {"ωB97M-V": 7.9, "PBE0-D3(BJ)": 9.7, "r²SCAN-D4": 7.0, "LC-ωPBE-D3(BJ)": 12.2, "CCSD(T)": 9.5, "ωB97M-V in C-PCM": 7.7}, "energy_without_thermal_terms_by_ωB97M-V_kJ_per_mol": 24.2}, "other_saddles_or_held_points": {"about": "These are the structures' own B3LYP-D4 energies, with no thermal terms, above the reactants' complex. None is on the paths above.", "list": [{"between": ["the reactants' complex", "an adduct"], "is_a_saddle": true, "energy_kJ_per_mol": 38.4, "changing_bonds_ang": ["Si–O 2.25"]}, {"between": ["the reactants' complex", "an adduct"], "is_a_saddle": true, "energy_kJ_per_mol": 75.6, "changing_bonds_ang": ["N–H 1.65", "O–H 1.54", "O–H 1.03", "O–H 1.21", "O–H 1.03", "O–H 1.21"]}, {"between": ["the products' complex", "an adduct"], "is_a_saddle": true, "energy_kJ_per_mol": 88.4, "changing_bonds_ang": ["Si–O 1.87", "O–H 1.49", "O–H 1.05", "O–H 1.14", "O–H 1.29"]}, {"between": ["the products' complex", "an adduct"], "is_a_saddle": true, "energy_kJ_per_mol": 101.3, "changing_bonds_ang": ["O–H 1.54", "Si–O 1.85", "O–H 1.54", "O–H 1.19", "O–H 1.03", "O–H 1.24", "O–H 1.03"]}]}, "starts_in_the_search": 9984, "series": ["Si(OH)–OSiH₃, with OSiH₃ or NHSiH₃ on the centre, in which what changes is the number of NHSiH₃ groups on the centre", "Si(NHSiH₃)₂(OH)–OSiH₃ with each etchant"], "structures_ang": {"the separate cluster": ["O -0.468 2.653 0.608", "Si -0.145 1.068 0.306", "N -0.271 0.276 1.810", "Si 0.622 -1.123 2.308", "N 1.383 0.756 -0.390", "Si 1.707 -0.051 -1.890", "O -1.207 0.523 -0.821", "Si -2.342 -0.632 -1.118", "H -0.572 3.248 -0.150", "H -0.959 0.631 2.475", "H 2.027 -0.804 2.679", "H -0.058 -1.699 3.493", "H 0.669 -2.133 1.222", "H 2.202 1.099 0.114", "H 1.002 -1.356 -1.957", "H 1.283 0.743 -3.073", "H 3.171 -0.278 -1.972", "H -2.071 -1.840 -0.302", "H -2.285 -0.975 -2.557", "H -3.688 -0.106 -0.785"], "the reactants' complex": ["O 0.787 1.440 0.694", "Si -0.109 0.093 0.986", "N -0.415 -0.230 2.637", "Si -1.951 -0.224 3.437", "N 0.643 -1.257 0.265", "Si 0.485 -2.905 0.764", "O -1.601 0.428 0.390", "Si -2.683 0.071 -0.793", "O 0.393 0.967 -3.340", "O 3.304 1.048 -0.082", "O 2.366 -0.459 -2.133", "O -0.048 2.919 -1.478", "H 1.754 1.330 0.469", "H 0.393 -0.425 3.229", "H -2.906 -1.166 2.801", "H -2.590 1.118 3.439", "H -1.724 -0.642 4.843", "H 1.221 -1.094 -0.567", "H 1.261 -3.216 1.995", "H -0.934 -3.243 1.043", "H 0.987 -3.770 -0.333", "H -3.721 -0.842 -0.258", "H -3.319 1.330 -1.245", "H -2.001 -0.579 -1.940", "H 1.670 0.047 -2.630", "H 0.162 1.679 -2.689", "H 3.727 1.858 -0.406", "H -0.397 0.409 -3.394", "H 3.076 0.527 -0.894", "H 2.946 -0.846 -2.805", "H 0.195 2.448 -0.646", "H -0.973 3.185 -1.358"], "saddle 1": ["O -0.787 0.937 1.102", "Si -0.090 -0.546 0.619", "N -0.709 -2.066 1.200", "Si -1.868 -3.057 0.402", "N 1.274 -0.477 -0.518", "Si 1.099 -0.893 -2.197", "O -1.191 -0.614 -0.762", "Si -2.455 0.204 -1.369", "O 2.531 1.646 2.066", "O -0.247 3.280 -0.188", "O 2.157 2.152 -0.267", "O 1.036 -0.383 2.051", "H -0.493 1.225 1.979", "H -0.352 -2.422 2.085", "H -1.445 -3.546 -0.937", "H -2.063 -4.261 1.261", "H -3.207 -2.432 0.236", "H 2.175 -0.744 -0.119", "H 2.486 -0.969 -2.744", "H 0.391 0.154 -2.971", "H 0.463 -2.205 -2.473", "H -3.005 -0.562 -2.520", "H -2.065 1.552 -1.866", "H -3.549 0.391 -0.379", "H 2.156 2.319 2.657", "H 2.382 1.991 0.931", "H -0.567 2.439 0.228", "H 1.324 2.708 -0.321", "H -0.702 3.328 -1.043", "H 1.836 1.229 -0.509", "H 1.569 -1.171 2.232", "H 1.915 0.795 2.131"], "intermediate 1": ["O -0.797 0.928 1.149", "Si -0.085 -0.545 0.651", "N -0.680 -2.100 1.160", "Si -1.845 -3.066 0.338", "N 1.281 -0.416 -0.509", "Si 1.079 -0.869 -2.187", "O -1.186 -0.588 -0.739", "Si -2.469 0.215 -1.326", "O 2.648 1.694 2.121", "O -0.235 3.239 -0.164", "O 2.067 2.101 -0.334", "O 1.026 -0.403 2.059", "H -0.485 1.210 2.021", "H -0.318 -2.485 2.030", "H -1.439 -3.507 -1.021", "H -2.026 -4.301 1.157", "H -3.188 -2.440 0.213", "H 2.167 -0.744 -0.118", "H 2.458 -0.941 -2.751", "H 0.353 0.168 -2.956", "H 0.454 -2.192 -2.416", "H -3.022 -0.551 -2.475", "H -2.102 1.571 -1.822", "H -3.553 0.384 -0.322", "H 2.298 2.347 2.747", "H 2.368 2.076 0.652", "H -0.714 3.316 -1.004", "H 1.209 2.659 -0.349", "H -0.595 2.423 0.272", "H 1.739 1.111 -0.489", "H 1.557 -1.194 2.231", "H 2.035 0.898 2.182"], "saddle 2": ["O 2.516 -0.974 0.123", "Si 1.269 0.029 -0.422", "N 0.620 1.268 0.606", "Si 0.775 2.971 0.416", "N 0.428 -0.484 -1.890", "Si -0.120 -2.100 -2.219", "O 0.125 -1.241 0.502", "Si 0.620 -2.372 1.606", "O -2.264 1.125 2.711", "O 2.297 1.196 -1.209", "O -2.189 -0.517 0.625", "O -2.119 0.823 -1.645", "H 3.397 -0.616 -0.054", "H -0.022 0.980 1.339", "H -0.128 3.592 1.428", "H 2.141 3.501 0.668", "H 0.347 3.469 -0.919", "H 0.768 -0.010 -2.728", "H -1.475 -2.369 -1.677", "H -0.195 -2.236 -3.699", "H 0.790 -3.158 -1.714", "H -0.627 -2.931 2.195", "H 1.373 -3.486 0.987", "H 1.414 -1.777 2.707", "H -1.199 0.482 -1.804", "H -2.005 2.027 2.460", "H 2.728 0.899 -2.021", "H -1.606 0.858 3.373", "H -2.308 0.047 -0.200", "H -1.094 -0.884 0.571", "H -2.242 0.108 1.409", "H -2.017 1.779 -1.526"], "the products' complex": ["O 0.361 -0.072 0.835", "Si 0.235 -0.881 -0.604", "N 1.213 -2.259 -0.322", "Si 2.035 -2.745 1.123", "N -1.368 -1.341 -0.992", "Si -2.272 -2.668 -0.348", "O -1.479 1.868 0.848", "Si -3.076 1.496 0.602", "O -0.166 3.575 -0.685", "O 2.199 2.237 -1.111", "O 2.687 1.303 1.384", "O 0.711 0.076 -1.848", "H -0.310 0.650 0.955", "H 1.325 -2.896 -1.113", "H 1.105 -2.877 2.274", "H 2.662 -4.063 0.857", "H 3.098 -1.786 1.524", "H -1.848 -0.764 -1.684", "H -1.892 -2.887 1.070", "H -3.719 -2.353 -0.435", "H -2.038 -3.945 -1.076", "H -3.341 0.248 1.351", "H -3.366 1.302 -0.840", "H -3.950 2.581 1.118", "H -1.027 2.543 0.256", "H 1.879 0.745 1.286", "H 2.951 2.602 -1.601", "H 0.703 3.150 -0.888", "H 2.543 1.970 -0.219", "H 3.414 0.670 1.482", "H 1.325 0.825 -1.652", "H -0.595 3.698 -1.546"]}, "run_times": ["search by a learned potential (OrbMol-v2) plus a model of solvation (32 atoms): 1,115 s on 32 vCPUs (AMD EPYC).", "convergence of saddles, with the descents to their ends, by B3LYP-D4 in C-PCM water, in PySCF, 6 runs (32 atoms): 991 to 1,181 s each on 16 vCPUs (AMD EPYC, Intel Xeon).", "relaxation of the lowest candidates by B3LYP-D4 in C-PCM water, in PySCF, 3 runs (32 atoms): 473 to 579 s each on 16 vCPUs (AMD EPYC).", "vibrations by B3LYP-D4 in C-PCM water, in PySCF, 5 runs (32 atoms): 848 to 1,251 s each on 32 vCPUs (AMD EPYC).", "search by a learned potential (OrbMol-v2) plus a model of solvation, 3 runs (12 to 20 atoms): 182 to 287 s each on 16 vCPUs (AMD EPYC, Intel Xeon).", "relaxation of the lowest candidates by B3LYP-D4 in C-PCM water, in PySCF, 2 runs (17 to 20 atoms): 159 to 255 s each on 8 vCPUs (Intel Xeon).", "vibrations by B3LYP-D4 in C-PCM water, in PySCF, 2 runs (17 to 20 atoms): 153 to 257 s each on 16 vCPUs (AMD EPYC).", "relaxation of the lowest candidates by B3LYP-D4 in C-PCM water, in PySCF, 3 runs (3 to 12 atoms): 17 to 133 s each on 4 vCPUs (AMD EPYC).", "vibrations by B3LYP-D4 in C-PCM water, in PySCF, 3 runs (3 to 12 atoms): 7 to 235 s each on 4 vCPUs (AMD EPYC, Intel Xeon).", "search by a learned potential (OrbMol-v2) plus a model of solvation, 2 runs (3 to 6 atoms): 10 to 18 s each on 4 vCPUs (AMD EPYC).", "def2-TZVPD single points in PySCF, in four functionals in SMD water, and in ωB97M-V also in C-PCM and a vacuum, 5 runs (32 atoms): 590 to 844 s each on 8 vCPUs (AMD EPYC).", "def2-TZVPD single points in PySCF, in four functionals in SMD water, and in ωB97M-V also in C-PCM and a vacuum, 5 runs (3 to 20 atoms): 18 to 310 s each on 4 vCPUs (AMD EPYC)."]}